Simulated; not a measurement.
{"material": "amorphous Pr₂Si₂O₇ on GaN", "family": "amorphous insulators on GaN and silicon carbide", "design": {"channel": "GaN", "host": "Si", "guest": "Pr", "share": 0.5, "nitrogen": 0}, "what": "one periodic stack of amorphous Pr₂Si₂O₇ and GaN(0001), with two interfaces", "formula": "Ga120Pr20H18N120O79Si20", "method": "Quenched from the melt with the learned potential PET-MAD, and partly relaxed in r²SCAN (our DFT code) with the channel's inner planes held. The barriers use this stack's line-up, HSE06 edges for the channel, and dielectric-dependent PBE0 edges for the vibrating glass. The channel is two mirrored halves, whose backs are capped with hydrogen and face each other across a gap.", "check_against_measurements": {"summary": "Barriers for holes were compared with 18 photoemission values from three groups, mostly of simple oxides on GaN. A change of insulator within one group's values was 0.63 eV off, against 1.03 eV for predicting no change, but among the metal oxides alone it was hardly better than predicting no change. Barriers for electrons failed the same check (1.6 eV off, no better than no change), and oxynitrides, the interface's own dipole and the other properties are unchecked.", "properties": {"barrier for holes": {"bar": "missed, with an error in a change of 0.63 eV, where 0.5 was allowed and predicting no change gives 1.03", "least_change_taken_as_resolved": "0.65 eV"}}, "failed": {"barrier for electrons": "an error in a change of 1.63 eV, against a bar of 0.50 and 1.60 for predicting no change"}}, "known_limit": "Against 12 measured cases on GaN and SiC, ten of this method's conduction edges were within about 0.8 eV, as often high as low. MgO's was about 3 eV too low, and that of an oxide of Al and Ti 1.5 eV too high. So a change in the barrier for electrons between insulators was no better than predicting none. Where our DFT code holds a lanthanide's 4f shell in the core, it uses pslibrary's PAW files with an added f projector. That projector was set by agreement with VASP, so a repeat in VASP isn't wholly independent.", "caveats": ["The learned potential treated Pr as La. DFT has Pr with its 4f shell in the core, so the edges leave out any 4f levels.", "By our own rule, a cell is partly crystallised if its cations' strongest Bragg peak is over half a perfect crystal's. Glassy ones have 0.15 to 0.4 of it, and some lie between.", "The hybrid's gaps of these glasses can miss those of real films by about 2 eV either way. Silica's is 9.9 eV against a measured 8.9 (Afanas'ev and Stesmans, 2000), and MgO's barriers on GaN are 2.3 eV for holes and 0.1 for electrons, against a measured 1.2 and 2.8 (Supardan and colleagues, 2019)."], "against_photoemission": "This very pair wasn't compared. In the check's SiO₂ on GaN, the barrier for holes is within 0.1 eV of the median of 2 series of measurements (whose values span 1.2 eV). This design may miss by another amount.", "quench_ps": 13.8, "partly_crystallised": false, "strongest_bragg_peak_of_the_cations": 0.194, "barriers_ev": {"electrons": 2.607, "holes": 1.002}, "r2scan_gap_at_one_k_point_ev": 2.293, "largest_force_left_ev_angstrom": 0.338, "structure_from_learned_potential": {"lattice_angstrom": [[9.567, 5.524, 0.0], [-9.567, 5.524, 0.0], [0.0, 0.0, 46.941]], "sites_fractional": [["Ga", 0.0123, 0.4946, 0.5977], ["Ga", 0.1541, 0.8206, 0.5993], ["Ga", 0.0051, 0.0006, 0.5968], ["Ga", 0.1686, 0.3283, 0.5891], ["Ga", 0.3391, 0.6688, 0.597], ["Ga", 0.3421, 0.1605, 0.5958], ["Ga", 0.4923, 0.4864, 0.5956], ["Ga", 0.6682, 0.8315, 0.5988], ["Ga", 0.4926, 0.9895, 0.5978], ["Ga", 0.6797, 0.3345, 0.599], ["Ga", 0.8294, 0.6627, 0.601], ["Ga", 0.8245, 0.1524, 0.5994], ["N", 0.1702, 0.6634, 0.584], ["N", 0.3236, 0.9866, 0.584], ["N", 0.1772, 0.1667, 0.5823], ["N", 0.3321, 0.4985, 0.5824], ["N", 0.5046, 0.8302, 0.5835], ["N", 0.5101, 0.3302, 0.5834], ["N", 0.6604, 0.6597, 0.5857], ["N", 0.834, 0.9953, 0.5842], ["N", 0.6648, 0.1605, 0.5847], ["N", 0.8457, 0.503, 0.5855], ["N", 0.9918, 0.8277, 0.5841], ["N", 0.9947, 0.3201, 0.5847], ["Ga", 0.1672, 0.6671, 0.5425], ["Ga", 0.3317, 0.9972, 0.5425], ["Ga", 0.1678, 0.1645, 0.5408], ["Ga", 0.335, 0.5021, 0.5408], ["Ga", 0.5014, 0.8335, 0.5423], ["Ga", 0.502, 0.3328, 0.542], ["Ga", 0.6671, 0.6669, 0.5432], ["Ga", 0.833, 0.9993, 0.5426], ["Ga", 0.6661, 0.1659, 0.543], ["Ga", 0.8347, 0.5013, 0.5433], ["Ga", 0.9987, 0.8318, 0.5428], ["Ga", 0.9967, 0.3315, 0.5417], ["N", 0.0, 0.5, 0.5288], ["N", 0.1667, 0.8333, 0.5288], ["N", 0.0, 0.0, 0.5288], ["N", 0.1667, 0.3333, 0.5288], ["N", 0.3333, 0.6667, 0.5288], ["N", 0.3333, 0.1667, 0.5288], ["N", 0.5, 0.5, 0.5288], ["N", 0.6667, 0.8333, 0.5288], ["N", 0.5, 0.0, 0.5288], ["N", 0.6667, 0.3333, 0.5288], ["N", 0.8333, 0.6667, 0.5288], ["N", 0.8333, 0.1667, 0.5288], ["Ga", 0.0, 0.5, 0.4871], ["Ga", 0.1667, 0.8333, 0.4871], ["Ga", 0.0, 0.0, 0.4871], ["Ga", 0.1667, 0.3333, 0.4871], ["Ga", 0.3333, 0.6667, 0.4871], ["Ga", 0.3333, 0.1667, 0.4871], ["Ga", 0.5, 0.5, 0.4871], ["Ga", 0.6667, 0.8333, 0.4871], ["Ga", 0.5, 0.0, 0.4871], ["Ga", 0.6667, 0.3333, 0.4871], ["Ga", 0.8333, 0.6667, 0.4871], ["Ga", 0.8333, 0.1667, 0.4871], ["N", 0.1667, 0.6667, 0.4734], ["N", 0.3333, 1.0, 0.4734], ["N", 0.1667, 0.1667, 0.4734], ["N", 0.3333, 0.5, 0.4734], ["N", 0.5, 0.8333, 0.4734], ["N", 0.5, 0.3333, 0.4734], ["N", 0.6667, 0.6667, 0.4734], ["N", 0.8333, 1.0, 0.4734], ["N", 0.6667, 0.1667, 0.4734], ["N", 0.8333, 0.5, 0.4734], ["N", 0.0, 0.8333, 0.4734], ["N", 1.0, 0.3333, 0.4734], ["Ga", 0.1667, 0.6667, 0.4317], ["Ga", 0.3333, 1.0, 0.4317], ["Ga", 0.1667, 0.1667, 0.4317], ["Ga", 0.3333, 0.5, 0.4317], ["Ga", 0.5, 0.8333, 0.4317], ["Ga", 0.5, 0.3333, 0.4317], ["Ga", 0.6667, 0.6667, 0.4317], ["Ga", 0.8333, 1.0, 0.4317], ["Ga", 0.6667, 0.1667, 0.4317], ["Ga", 0.8333, 0.5, 0.4317], ["Ga", 0.0, 0.8333, 0.4317], ["Ga", 1.0, 0.3333, 0.4317], ["N", 0.0, 0.5, 0.4181], ["N", 0.1667, 0.8333, 0.4181], ["N", 0.0, 0.0, 0.4181], ["N", 0.1667, 0.3333, 0.4181], ["N", 0.3333, 0.6667, 0.4181], ["N", 0.3333, 0.1667, 0.4181], ["N", 0.5, 0.5, 0.4181], ["N", 0.6667, 0.8333, 0.4181], ["N", 0.5, 0.0, 0.4181], ["N", 0.6667, 0.3333, 0.4181], ["N", 0.8333, 0.6667, 0.4181], ["N", 0.8333, 0.1667, 0.4181], ["Ga", 0.0, 0.5, 0.3764], ["Ga", 0.1667, 0.8333, 0.3764], ["Ga", 0.0, 0.0, 0.3764], ["Ga", 0.1667, 0.3333, 0.3764], ["Ga", 0.3333, 0.6667, 0.3764], ["Ga", 0.3333, 0.1667, 0.3764], ["Ga", 0.5, 0.5, 0.3764], ["Ga", 0.6667, 0.8333, 0.3764], ["Ga", 0.5, 0.0, 0.3764], ["Ga", 0.6667, 0.3333, 0.3764], ["Ga", 0.8333, 0.6667, 0.3764], ["Ga", 0.8333, 0.1667, 0.3764], ["N", 0.1667, 0.6667, 0.3628], ["N", 0.3333, 1.0, 0.3628], ["N", 0.1667, 0.1667, 0.3628], ["N", 0.3333, 0.5, 0.3628], ["N", 0.5, 0.8333, 0.3628], ["N", 0.5, 0.3333, 0.3628], ["N", 0.6667, 0.6667, 0.3628], ["N", 0.8333, 1.0, 0.3628], ["N", 0.6667, 0.1667, 0.3628], ["N", 0.8333, 0.5, 0.3628], ["N", 0.0, 0.8333, 0.3628], ["N", 1.0, 0.3333, 0.3628], ["H", 0.3333, 1.0, 0.341], ["H", 0.1667, 0.1667, 0.341], ["H", 0.3333, 0.5, 0.341], ["H", 0.5, 0.8333, 0.341], ["H", 0.6667, 0.6667, 0.341], ["H", 0.6667, 0.1667, 0.341], ["H", 0.8333, 0.5, 0.341], ["H", 0.0, 0.8333, 0.341], ["H", 1.0, 0.3333, 0.341], ["Ga", 0.0024, 0.4964, 0.0004], ["Ga", 0.1652, 0.8282, 0.0034], ["Ga", 0.998, 0.9922, 0.0002], ["Ga", 0.1678, 0.3286, 0.9963], ["Ga", 0.3326, 0.6619, 0.0028], ["Ga", 0.3371, 0.1643, 0.998], ["Ga", 0.4991, 0.5017, 0.9979], ["Ga", 0.6682, 0.8327, 0.0027], ["Ga", 0.4985, 0.9951, 0.0033], ["Ga", 0.6676, 0.3267, 0.9993], ["Ga", 0.8216, 0.6514, 0.9994], ["Ga", 0.8353, 0.1628, 0.0022], ["N", 0.1657, 0.6613, 0.0156], ["N", 0.3309, 0.9977, 0.0146], ["N", 0.1676, 0.1607, 0.0115], ["N", 0.3322, 0.4942, 0.0131], ["N", 0.4994, 0.8287, 0.0148], ["N", 0.5024, 0.3349, 0.0119], ["N", 0.6647, 0.6636, 0.0137], ["N", 0.8362, 0.9973, 0.0154], ["N", 0.6682, 0.1624, 0.0148], ["N", 0.8334, 0.4926, 0.0131], ["N", 0.9921, 0.8223, 0.0129], ["N", 0.0037, 0.331, 0.0129], ["Ga", 0.1663, 0.6655, 0.0565], ["Ga", 0.333, 0.0008, 0.0559], ["Ga", 0.1673, 0.1665, 0.0542], ["Ga", 0.3332, 0.4981, 0.0549], ["Ga", 0.4999, 0.8327, 0.0563], ["Ga", 0.5003, 0.3339, 0.0543], ["Ga", 0.6662, 0.6655, 0.0554], ["Ga", 0.8342, 0.0, 0.0563], ["Ga", 0.6675, 0.167, 0.056], ["Ga", 0.8335, 0.4989, 0.0551], ["Ga", 0.9981, 0.8318, 0.0552], ["Ga", 0.0017, 0.3336, 0.055], ["N", 0.0, 0.5, 0.069], ["N", 0.1667, 0.8333, 0.069], ["N", 0.0, 0.0, 0.069], ["N", 0.1667, 0.3333, 0.069], ["N", 0.3333, 0.6667, 0.069], ["N", 0.3333, 0.1667, 0.069], ["N", 0.5, 0.5, 0.069], ["N", 0.6667, 0.8333, 0.069], ["N", 0.5, 0.0, 0.069], ["N", 0.6667, 0.3333, 0.069], ["N", 0.8333, 0.6667, 0.069], ["N", 0.8333, 0.1667, 0.069], ["Ga", 0.0, 0.5, 0.1107], ["Ga", 0.1667, 0.8333, 0.1107], ["Ga", 0.0, 0.0, 0.1107], ["Ga", 0.1667, 0.3333, 0.1107], ["Ga", 0.3333, 0.6667, 0.1107], ["Ga", 0.3333, 0.1667, 0.1107], ["Ga", 0.5, 0.5, 0.1107], ["Ga", 0.6667, 0.8333, 0.1107], ["Ga", 0.5, 0.0, 0.1107], ["Ga", 0.6667, 0.3333, 0.1107], ["Ga", 0.8333, 0.6667, 0.1107], ["Ga", 0.8333, 0.1667, 0.1107], ["N", 0.1667, 0.6667, 0.1243], ["N", 0.3333, 1.0, 0.1243], ["N", 0.1667, 0.1667, 0.1243], ["N", 0.3333, 0.5, 0.1243], ["N", 0.5, 0.8333, 0.1243], ["N", 0.5, 0.3333, 0.1243], ["N", 0.6667, 0.6667, 0.1243], ["N", 0.8333, 1.0, 0.1243], ["N", 0.6667, 0.1667, 0.1243], ["N", 0.8333, 0.5, 0.1243], ["N", 0.0, 0.8333, 0.1243], ["N", 1.0, 0.3333, 0.1243], ["Ga", 0.1667, 0.6667, 0.166], ["Ga", 0.3333, 1.0, 0.166], ["Ga", 0.1667, 0.1667, 0.166], ["Ga", 0.3333, 0.5, 0.166], ["Ga", 0.5, 0.8333, 0.166], ["Ga", 0.5, 0.3333, 0.166], ["Ga", 0.6667, 0.6667, 0.166], ["Ga", 0.8333, 1.0, 0.166], ["Ga", 0.6667, 0.1667, 0.166], ["Ga", 0.8333, 0.5, 0.166], ["Ga", 0.0, 0.8333, 0.166], ["Ga", 1.0, 0.3333, 0.166], ["N", 0.0, 0.5, 0.1796], ["N", 0.1667, 0.8333, 0.1796], ["N", 0.0, 0.0, 0.1796], ["N", 0.1667, 0.3333, 0.1796], ["N", 0.3333, 0.6667, 0.1796], ["N", 0.3333, 0.1667, 0.1796], ["N", 0.5, 0.5, 0.1796], ["N", 0.6667, 0.8333, 0.1796], ["N", 0.5, 0.0, 0.1796], ["N", 0.6667, 0.3333, 0.1796], ["N", 0.8333, 0.6667, 0.1796], ["N", 0.8333, 0.1667, 0.1796], ["Ga", 0.0, 0.5, 0.2213], ["Ga", 0.1667, 0.8333, 0.2213], ["Ga", 0.0, 0.0, 0.2213], ["Ga", 0.1667, 0.3333, 0.2213], ["Ga", 0.3333, 0.6667, 0.2213], ["Ga", 0.3333, 0.1667, 0.2213], ["Ga", 0.5, 0.5, 0.2213], ["Ga", 0.6667, 0.8333, 0.2213], ["Ga", 0.5, 0.0, 0.2213], ["Ga", 0.6667, 0.3333, 0.2213], ["Ga", 0.8333, 0.6667, 0.2213], ["Ga", 0.8333, 0.1667, 0.2213], ["N", 0.1667, 0.6667, 0.235], ["N", 0.3333, 1.0, 0.235], ["N", 0.1667, 0.1667, 0.235], ["N", 0.3333, 0.5, 0.235], ["N", 0.5, 0.8333, 0.235], ["N", 0.5, 0.3333, 0.235], ["N", 0.6667, 0.6667, 0.235], ["N", 0.8333, 1.0, 0.235], ["N", 0.6667, 0.1667, 0.235], ["N", 0.8333, 0.5, 0.235], ["N", 0.0, 0.8333, 0.235], ["N", 1.0, 0.3333, 0.235], ["H", 0.3333, 1.0, 0.2567], ["H", 0.1667, 0.1667, 0.2567], ["H", 0.3333, 0.5, 0.2567], ["H", 0.5, 0.8333, 0.2567], ["H", 0.6667, 0.6667, 0.2567], ["H", 0.6667, 0.1667, 0.2567], ["H", 0.8333, 0.5, 0.2567], ["H", 0.0, 0.8333, 0.2567], ["H", 1.0, 0.3333, 0.2567], ["O", 0.3772, 0.7052, 0.8473], ["O", 0.1106, 0.9706, 0.838], ["O", 0.5564, 0.5359, 0.787], ["Si", 0.4651, 0.4506, 0.7604], ["Pr", 0.5072, 0.8454, 0.9295], ["Si", 0.5116, 0.1482, 0.9494], ["O", 0.5007, 0.2706, 0.823], ["O", 0.7829, 0.1985, 0.8102], ["Si", 0.664, 0.3414, 0.7314], ["O", 0.7767, 0.6307, 0.6394], ["O", 0.1683, 0.2116, 0.8282], ["O", 0.0477, 0.8662, 0.8879], ["Pr", 0.3248, 0.2381, 0.7179], ["Pr", 0.366, 0.852, 0.8095], ["O", 0.9337, 0.4702, 0.8467], ["O", 0.7152, 0.9798, 0.839], ["O", 0.8122, 0.1215, 0.6401], ["Si", 0.2904, 0.9027, 0.735], ["O", 0.5841, 0.6488, 0.858], ["O", 0.9034, 0.5492, 0.8974], ["O", 0.6098, 0.9483, 0.7865], ["O", 0.4976, 0.0247, 0.8478], ["O", 0.0522, 0.0524, 0.6331], ["O", 0.9946, 0.0836, 0.8694], ["Pr", 0.9702, 0.2639, 0.8448], ["O", 0.4067, 0.5073, 0.7353], ["O", 0.739, 0.1781, 0.8747], ["Pr", 0.8535, 0.2817, 0.9207], ["Pr", 0.5938, 0.6205, 0.6662], ["Pr", 0.0856, 0.9293, 0.6678], ["O", 0.2428, 0.2097, 0.6708], ["O", 0.0737, 0.4715, 0.6363], ["O", 0.2637, 0.643, 0.7775], ["Si", 0.6387, 0.5588, 0.9376], ["O", 0.8581, 0.1451, 0.9631], ["O", 0.8108, 0.0052, 0.9175], ["Pr", 0.7843, 0.8482, 0.8761], ["Si", 0.0654, 0.8253, 0.8555], ["Pr", 0.9169, 0.5444, 0.6629], ["O", 0.6901, 0.6671, 0.7102], ["O", 0.6613, 0.2798, 0.9608], ["O", 0.9554, 0.9586, 0.9607], ["Si", 0.7489, 0.0379, 0.8051], ["Si", 0.7591, 0.9784, 0.6611], ["Pr", 0.5882, 0.1458, 0.6627], ["O", 0.7362, 0.3451, 0.6365], ["O", 0.5789, 0.1983, 0.7133], ["O", 0.9027, 0.6953, 0.8503], ["O", 0.1497, 0.7925, 0.9647], ["O", 0.7696, 0.5878, 0.9606], ["O", 0.5041, 0.362, 0.6782], ["O", 0.3177, 0.6773, 0.9634], ["O", 0.1651, 0.6452, 0.6793], ["Si", 0.3895, 0.2958, 0.6531], ["Si", 0.2188, 0.5741, 0.6562], ["O", 0.4928, 0.0029, 0.9642], ["O", 0.4062, 0.6358, 0.9024], ["Si", 0.8346, 0.9946, 0.9507], ["O", 0.7757, 0.4769, 0.712], ["O", 0.9461, 0.3175, 0.7019], ["O", 0.7251, 0.3018, 0.7583], ["O", 0.3246, 0.3033, 0.772], ["Si", 0.8535, 0.5362, 0.8644], ["Si", 0.6285, 0.0229, 0.8621], ["O", 0.9981, 0.5714, 0.7822], ["Pr", 0.7231, 0.3723, 0.8054], ["Si", 0.4366, 0.6269, 0.8679], ["Si", 0.1096, 0.5082, 0.782], ["Pr", 0.0996, 0.0708, 0.7866], ["O", 0.5325, 0.1192, 0.9166], ["O", 0.0439, 0.362, 0.8955], ["O", 0.1099, 0.2313, 0.7215], ["O", 0.0999, 0.4179, 0.809], ["O", 0.6832, 0.8422, 0.6395], ["Si", 0.1416, 0.1132, 0.8566], ["Si", 0.1737, 0.6658, 0.952], ["O", 0.1751, 0.7777, 0.8474], ["O", 0.1898, 0.7049, 0.9188], ["O", 0.6836, 0.8701, 0.9637], ["O", 0.8939, 0.9916, 0.6776], ["Pr", 0.2686, 0.6054, 0.7222], ["O", 0.0827, 0.768, 0.6356], ["O", 0.2767, 0.1843, 0.8772], ["O", 0.8921, 0.0342, 0.8006], ["O", 0.3799, 0.1663, 0.9593], ["O", 0.1428, 0.7486, 0.7406], ["O", 0.1906, 0.3326, 0.9581], ["O", 0.6586, 0.9881, 0.6851], ["O", 0.5511, 0.3857, 0.7426], ["Pr", 0.5135, 0.2301, 0.8739], ["O", 0.6922, 0.4416, 0.8571], ["O", 0.5537, 0.4221, 0.9173], ["O", 0.4766, 0.9714, 0.6355], ["O", 0.393, 0.1744, 0.6344], ["O", 0.7286, 0.7005, 0.9179], ["Pr", 0.969, 0.7493, 0.9293], ["O", 0.2577, 0.4769, 0.6762], ["Si", 0.024, 0.7149, 0.7653], ["Pr", 0.0469, 0.2411, 0.667], ["Pr", 0.4031, 0.4079, 0.823], ["O", 0.4203, 0.4292, 0.633], ["O", 0.3509, 0.662, 0.6358], ["Pr", 0.1603, 0.5893, 0.8756], ["O", 0.8759, 0.6773, 0.7503], ["O", 0.9415, 0.7244, 0.6944], ["O", 0.5898, 0.8986, 0.8845], ["O", 0.0307, 0.5197, 0.9602], ["O", 0.5122, 0.5462, 0.9587], ["O", 0.8658, 0.1385, 0.7471], ["O", 0.2452, 0.9955, 0.7151], ["Pr", 0.3079, 0.3791, 0.9189], ["Pr", 0.6315, 0.0338, 0.7374], ["O", 0.0765, 0.8496, 0.785], ["Si", 0.9896, 0.2698, 0.7313], ["Si", 0.8186, 0.6457, 0.7176], ["O", 0.3685, 0.9773, 0.7645], ["O", 0.0725, 0.4155, 0.7518], ["O", 0.3116, 0.4603, 0.8648], ["O", 0.3928, 0.8536, 0.7201]]}, "structure_after_r2scan": {"lattice_angstrom": [[9.567, 5.524, 0.0], [-9.567, 5.524, 0.0], [0.0, 0.0, 46.941]], "sites_fractional": [["Ga", 0.0129, 0.4989, 0.5984], ["Ga", 0.1537, 0.8264, 0.6004], ["Ga", 0.0042, 0.005, 0.5967], ["Ga", 0.1707, 0.3312, 0.5902], ["Ga", 0.3396, 0.6726, 0.5969], ["Ga", 0.3432, 0.1641, 0.5962], ["Ga", 0.491, 0.4893, 0.5952], ["Ga", 0.668, 0.8363, 0.5996], ["Ga", 0.4936, 0.9939, 0.5982], ["Ga", 0.6831, 0.3409, 0.5994], ["Ga", 0.8291, 0.6666, 0.602], ["Ga", 0.825, 0.1566, 0.5998], ["N", 0.1703, 0.6684, 0.5846], ["N", 0.3241, 0.9904, 0.5842], ["N", 0.1789, 0.1698, 0.5821], ["N", 0.3317, 0.5026, 0.5819], ["N", 0.5052, 0.8344, 0.5836], ["N", 0.5112, 0.3337, 0.5836], ["N", 0.6598, 0.6637, 0.586], ["N", 0.8323, 0.9988, 0.5842], ["N", 0.6663, 0.1658, 0.5848], ["N", 0.8477, 0.5086, 0.5855], ["N", 0.9913, 0.8317, 0.5843], ["N", 0.9967, 0.3245, 0.5853], ["Ga", 0.1672, 0.6679, 0.543], ["Ga", 0.3315, 0.9975, 0.5429], ["Ga", 0.1682, 0.1652, 0.541], ["Ga", 0.3346, 0.5023, 0.5409], ["Ga", 0.5017, 0.8342, 0.5425], ["Ga", 0.5023, 0.3331, 0.5423], ["Ga", 0.6672, 0.6677, 0.5435], ["Ga", 0.8324, 0.9996, 0.5428], ["Ga", 0.6662, 0.1666, 0.5433], ["Ga", 0.8352, 0.5023, 0.5435], ["Ga", 0.9984, 0.8321, 0.5432], ["Ga", 0.9969, 0.3319, 0.5422], ["N", 0.0, 0.5, 0.5288], ["N", 0.1667, 0.8333, 0.5288], ["N", 0.0, 0.0, 0.5288], ["N", 0.1667, 0.3333, 0.5288], ["N", 0.3333, 0.6667, 0.5288], ["N", 0.3333, 0.1667, 0.5288], ["N", 0.5, 0.5, 0.5288], ["N", 0.6667, 0.8333, 0.5288], ["N", 0.5, 0.0, 0.5288], ["N", 0.6667, 0.3333, 0.5288], ["N", 0.8333, 0.6667, 0.5288], ["N", 0.8333, 0.1667, 0.5288], ["Ga", 0.0, 0.5, 0.4871], ["Ga", 0.1667, 0.8333, 0.4871], ["Ga", 0.0, 0.0, 0.4871], ["Ga", 0.1667, 0.3333, 0.4871], ["Ga", 0.3333, 0.6667, 0.4871], ["Ga", 0.3333, 0.1667, 0.4871], ["Ga", 0.5, 0.5, 0.4871], ["Ga", 0.6667, 0.8333, 0.4871], ["Ga", 0.5, 0.0, 0.4871], ["Ga", 0.6667, 0.3333, 0.4871], ["Ga", 0.8333, 0.6667, 0.4871], ["Ga", 0.8333, 0.1667, 0.4871], ["N", 0.1667, 0.6667, 0.4734], ["N", 0.3333, 1.0, 0.4734], ["N", 0.1667, 0.1667, 0.4734], ["N", 0.3333, 0.5, 0.4734], ["N", 0.5, 0.8333, 0.4734], ["N", 0.5, 0.3333, 0.4734], ["N", 0.6667, 0.6667, 0.4734], ["N", 0.8333, 1.0, 0.4734], ["N", 0.6667, 0.1667, 0.4734], ["N", 0.8333, 0.5, 0.4734], ["N", 0.0, 0.8333, 0.4734], ["N", 1.0, 0.3333, 0.4734], ["Ga", 0.1667, 0.6667, 0.4317], ["Ga", 0.3333, 1.0, 0.4317], ["Ga", 0.1667, 0.1667, 0.4317], ["Ga", 0.3333, 0.5, 0.4317], ["Ga", 0.5, 0.8333, 0.4317], ["Ga", 0.5, 0.3333, 0.4317], ["Ga", 0.6667, 0.6667, 0.4317], ["Ga", 0.8333, 1.0, 0.4317], ["Ga", 0.6667, 0.1667, 0.4317], ["Ga", 0.8333, 0.5, 0.4317], ["Ga", 0.0, 0.8333, 0.4317], ["Ga", 1.0, 0.3333, 0.4317], ["N", 0.0, 0.5, 0.4181], ["N", 0.1667, 0.8333, 0.4181], ["N", 0.0, 0.0, 0.4181], ["N", 0.1667, 0.3333, 0.4181], ["N", 0.3333, 0.6667, 0.4181], ["N", 0.3333, 0.1667, 0.4181], ["N", 0.5, 0.5, 0.4181], ["N", 0.6667, 0.8333, 0.4181], ["N", 0.5, 0.0, 0.4181], ["N", 0.6667, 0.3333, 0.4181], ["N", 0.8333, 0.6667, 0.4181], ["N", 0.8333, 0.1667, 0.4181], ["Ga", 0.0, 0.5, 0.3764], ["Ga", 0.1667, 0.8333, 0.3764], ["Ga", 0.0, 0.0, 0.3764], ["Ga", 0.1667, 0.3333, 0.3764], ["Ga", 0.3333, 0.6667, 0.3764], ["Ga", 0.3333, 0.1667, 0.3764], ["Ga", 0.5, 0.5, 0.3764], ["Ga", 0.6667, 0.8333, 0.3764], ["Ga", 0.5, 0.0, 0.3764], ["Ga", 0.6667, 0.3333, 0.3764], ["Ga", 0.8333, 0.6667, 0.3764], ["Ga", 0.8333, 0.1667, 0.3764], ["N", 0.1667, 0.6667, 0.3628], ["N", 0.3333, 1.0, 0.3628], ["N", 0.1667, 0.1667, 0.3628], ["N", 0.3333, 0.5, 0.3628], ["N", 0.5, 0.8333, 0.3628], ["N", 0.5, 0.3333, 0.3628], ["N", 0.6667, 0.6667, 0.3628], ["N", 0.8333, 1.0, 0.3628], ["N", 0.6667, 0.1667, 0.3628], ["N", 0.8333, 0.5, 0.3628], ["N", 0.0, 0.8333, 0.3628], ["N", 1.0, 0.3333, 0.3628], ["H", 0.3333, 1.0, 0.341], ["H", 0.1667, 0.1667, 0.341], ["H", 0.3333, 0.5, 0.341], ["H", 0.5, 0.8333, 0.341], ["H", 0.6667, 0.6667, 0.341], ["H", 0.6667, 0.1667, 0.341], ["H", 0.8333, 0.5, 0.341], ["H", 0.0, 0.8333, 0.341], ["H", 1.0, 0.3333, 0.341], ["Ga", 0.0032, 0.5019, 0.9997], ["Ga", 0.164, 0.8332, 0.0039], ["Ga", 0.9958, 0.9963, 0.0002], ["Ga", 0.1656, 0.3332, 0.9952], ["Ga", 0.3334, 0.667, 0.0022], ["Ga", 0.336, 0.1701, 0.9981], ["Ga", 0.4998, 0.5063, 0.9972], ["Ga", 0.6656, 0.8378, 0.001], ["Ga", 0.498, 0.0014, 0.0029], ["Ga", 0.6668, 0.3315, 0.9985], ["Ga", 0.8223, 0.6572, 0.9985], ["Ga", 0.8347, 0.1683, 0.0031], ["N", 0.1659, 0.6656, 0.0154], ["N", 0.3302, 0.0027, 0.0147], ["N", 0.166, 0.1654, 0.0114], ["N", 0.3323, 0.4984, 0.0125], ["N", 0.4991, 0.8346, 0.0146], ["N", 0.5028, 0.3399, 0.0121], ["N", 0.665, 0.6697, 0.0131], ["N", 0.8335, 0.0001, 0.0153], ["N", 0.6673, 0.1679, 0.0148], ["N", 0.8336, 0.4975, 0.0124], ["N", 0.991, 0.8269, 0.0132], ["N", 0.0038, 0.337, 0.0132], ["Ga", 0.1663, 0.6657, 0.0562], ["Ga", 0.333, 0.0014, 0.0559], ["Ga", 0.1671, 0.1672, 0.0539], ["Ga", 0.3331, 0.4985, 0.0544], ["Ga", 0.5002, 0.8334, 0.0559], ["Ga", 0.5006, 0.3347, 0.0542], ["Ga", 0.6661, 0.6666, 0.0548], ["Ga", 0.8334, 0.9997, 0.0561], ["Ga", 0.6672, 0.1677, 0.0558], ["Ga", 0.8334, 0.4994, 0.0546], ["Ga", 0.9974, 0.8322, 0.0552], ["Ga", 0.0022, 0.3348, 0.0548], ["N", 0.0, 0.5, 0.069], ["N", 0.1667, 0.8333, 0.069], ["N", 0.0, 0.0, 0.069], ["N", 0.1667, 0.3333, 0.069], ["N", 0.3333, 0.6667, 0.069], ["N", 0.3333, 0.1667, 0.069], ["N", 0.5, 0.5, 0.069], ["N", 0.6667, 0.8333, 0.069], ["N", 0.5, 0.0, 0.069], ["N", 0.6667, 0.3333, 0.069], ["N", 0.8333, 0.6667, 0.069], ["N", 0.8333, 0.1667, 0.069], ["Ga", 0.0, 0.5, 0.1107], ["Ga", 0.1667, 0.8333, 0.1107], ["Ga", 0.0, 0.0, 0.1107], ["Ga", 0.1667, 0.3333, 0.1107], ["Ga", 0.3333, 0.6667, 0.1107], ["Ga", 0.3333, 0.1667, 0.1107], ["Ga", 0.5, 0.5, 0.1107], ["Ga", 0.6667, 0.8333, 0.1107], ["Ga", 0.5, 0.0, 0.1107], ["Ga", 0.6667, 0.3333, 0.1107], ["Ga", 0.8333, 0.6667, 0.1107], ["Ga", 0.8333, 0.1667, 0.1107], ["N", 0.1667, 0.6667, 0.1243], ["N", 0.3333, 1.0, 0.1243], ["N", 0.1667, 0.1667, 0.1243], ["N", 0.3333, 0.5, 0.1243], ["N", 0.5, 0.8333, 0.1243], ["N", 0.5, 0.3333, 0.1243], ["N", 0.6667, 0.6667, 0.1243], ["N", 0.8333, 1.0, 0.1243], ["N", 0.6667, 0.1667, 0.1243], ["N", 0.8333, 0.5, 0.1243], ["N", 0.0, 0.8333, 0.1243], ["N", 1.0, 0.3333, 0.1243], ["Ga", 0.1667, 0.6667, 0.166], ["Ga", 0.3333, 1.0, 0.166], ["Ga", 0.1667, 0.1667, 0.166], ["Ga", 0.3333, 0.5, 0.166], ["Ga", 0.5, 0.8333, 0.166], ["Ga", 0.5, 0.3333, 0.166], ["Ga", 0.6667, 0.6667, 0.166], ["Ga", 0.8333, 1.0, 0.166], ["Ga", 0.6667, 0.1667, 0.166], ["Ga", 0.8333, 0.5, 0.166], ["Ga", 0.0, 0.8333, 0.166], ["Ga", 1.0, 0.3333, 0.166], ["N", 0.0, 0.5, 0.1796], ["N", 0.1667, 0.8333, 0.1796], ["N", 0.0, 0.0, 0.1796], ["N", 0.1667, 0.3333, 0.1796], ["N", 0.3333, 0.6667, 0.1796], ["N", 0.3333, 0.1667, 0.1796], ["N", 0.5, 0.5, 0.1796], ["N", 0.6667, 0.8333, 0.1796], ["N", 0.5, 0.0, 0.1796], ["N", 0.6667, 0.3333, 0.1796], ["N", 0.8333, 0.6667, 0.1796], ["N", 0.8333, 0.1667, 0.1796], ["Ga", 0.0, 0.5, 0.2213], ["Ga", 0.1667, 0.8333, 0.2213], ["Ga", 0.0, 0.0, 0.2213], ["Ga", 0.1667, 0.3333, 0.2213], ["Ga", 0.3333, 0.6667, 0.2213], ["Ga", 0.3333, 0.1667, 0.2213], ["Ga", 0.5, 0.5, 0.2213], ["Ga", 0.6667, 0.8333, 0.2213], ["Ga", 0.5, 0.0, 0.2213], ["Ga", 0.6667, 0.3333, 0.2213], ["Ga", 0.8333, 0.6667, 0.2213], ["Ga", 0.8333, 0.1667, 0.2213], ["N", 0.1667, 0.6667, 0.235], ["N", 0.3333, 1.0, 0.235], ["N", 0.1667, 0.1667, 0.235], ["N", 0.3333, 0.5, 0.235], ["N", 0.5, 0.8333, 0.235], ["N", 0.5, 0.3333, 0.235], ["N", 0.6667, 0.6667, 0.235], ["N", 0.8333, 1.0, 0.235], ["N", 0.6667, 0.1667, 0.235], ["N", 0.8333, 0.5, 0.235], ["N", 0.0, 0.8333, 0.235], ["N", 1.0, 0.3333, 0.235], ["H", 0.3333, 1.0, 0.2567], ["H", 0.1667, 0.1667, 0.2567], ["H", 0.3333, 0.5, 0.2567], ["H", 0.5, 0.8333, 0.2567], ["H", 0.6667, 0.6667, 0.2567], ["H", 0.6667, 0.1667, 0.2567], ["H", 0.8333, 0.5, 0.2567], ["H", 0.0, 0.8333, 0.2567], ["H", 1.0, 0.3333, 0.2567], ["O", 0.3882, 0.7155, 0.8453], ["O", 0.1218, 0.0062, 0.8395], ["O", 0.5655, 0.543, 0.785], ["Si", 0.4641, 0.4747, 0.7584], ["Pr", 0.4954, 0.8778, 0.9273], ["Si", 0.5066, 0.1629, 0.9485], ["O", 0.4783, 0.3213, 0.8269], ["O", 0.7815, 0.2469, 0.81], ["Si", 0.6449, 0.3575, 0.7286], ["O", 0.7711, 0.6332, 0.6398], ["O", 0.1738, 0.2461, 0.8303], ["O", 0.0422, 0.8966, 0.888], ["Pr", 0.3027, 0.2711, 0.7165], ["Pr", 0.3805, 0.8879, 0.8125], ["O", 0.9838, 0.5125, 0.8485], ["O", 0.7341, 0.0335, 0.8391], ["O", 0.8089, 0.1323, 0.6404], ["Si", 0.2722, 0.938, 0.7418], ["O", 0.6136, 0.697, 0.8578], ["O", 0.9274, 0.585, 0.8966], ["O", 0.6135, 0.9916, 0.7873], ["O", 0.5199, 0.0778, 0.8495], ["O", 0.0414, 0.0669, 0.6323], ["O", 0.9966, 0.118, 0.869], ["Pr", 0.9735, 0.2941, 0.8415], ["O", 0.4079, 0.5505, 0.7374], ["O", 0.7665, 0.2198, 0.8782], ["Pr", 0.8983, 0.2991, 0.9217], ["Pr", 0.5807, 0.6225, 0.6647], ["Pr", 0.0727, 0.9449, 0.6686], ["O", 0.227, 0.2135, 0.6694], ["O", 0.081, 0.4839, 0.6376], ["O", 0.266, 0.6846, 0.7784], ["Si", 0.6456, 0.5788, 0.9367], ["O", 0.8575, 0.1544, 0.9645], ["O", 0.8307, 0.038, 0.9181], ["Pr", 0.8, 0.889, 0.8776], ["Si", 0.0784, 0.8587, 0.8567], ["Pr", 0.9256, 0.5568, 0.6654], ["O", 0.6868, 0.6842, 0.7074], ["O", 0.6574, 0.2925, 0.9597], ["O", 0.946, 0.9607, 0.9612], ["Si", 0.7561, 0.0893, 0.8049], ["Si", 0.7558, 0.9906, 0.6622], ["Pr", 0.5915, 0.1614, 0.6621], ["O", 0.7436, 0.3577, 0.6366], ["O", 0.5708, 0.2138, 0.7106], ["O", 0.9259, 0.7208, 0.8487], ["O", 0.1418, 0.7981, 0.9654], ["O", 0.7761, 0.6032, 0.9595], ["O", 0.488, 0.3731, 0.6779], ["O", 0.3226, 0.6944, 0.9634], ["O", 0.1805, 0.6705, 0.6788], ["Si", 0.3766, 0.2988, 0.6527], ["Si", 0.2292, 0.5892, 0.6572], ["O", 0.4897, 0.0198, 0.9644], ["O", 0.42, 0.6688, 0.9015], ["Si", 0.8306, 0.0046, 0.951], ["O", 0.7633, 0.4896, 0.7095], ["O", 0.9487, 0.3733, 0.6977], ["O", 0.6899, 0.3174, 0.7578], ["O", 0.3179, 0.3299, 0.7696], ["Si", 0.8837, 0.5645, 0.863], ["Si", 0.6492, 0.0717, 0.8639], ["O", 0.9941, 0.5961, 0.7847], ["Pr", 0.6868, 0.4041, 0.8038], ["Si", 0.4611, 0.6551, 0.868], ["Si", 0.1138, 0.5448, 0.7818], ["Pr", 0.1085, 0.0935, 0.7899], ["O", 0.5097, 0.1242, 0.9156], ["O", 0.0944, 0.4007, 0.8969], ["O", 0.096, 0.2728, 0.7176], ["O", 0.1229, 0.4461, 0.8056], ["O", 0.6821, 0.8525, 0.6406], ["Si", 0.1474, 0.1477, 0.8587], ["Si", 0.1776, 0.6808, 0.952], ["O", 0.2026, 0.8264, 0.8513], ["O", 0.2087, 0.7371, 0.9198], ["O", 0.6737, 0.8837, 0.9621], ["O", 0.894, 0.0105, 0.6785], ["Pr", 0.2773, 0.6549, 0.7238], ["O", 0.0801, 0.7848, 0.6366], ["O", 0.2721, 0.2095, 0.8818], ["O", 0.9044, 0.0971, 0.7985], ["O", 0.3758, 0.1808, 0.9595], ["O", 0.1292, 0.7789, 0.7436], ["O", 0.1736, 0.3391, 0.957], ["O", 0.657, 0.0065, 0.6859], ["O", 0.5313, 0.4061, 0.7366], ["Pr", 0.5181, 0.278, 0.8746], ["O", 0.7256, 0.459, 0.8544], ["O", 0.5627, 0.4465, 0.915], ["O", 0.4787, 0.9782, 0.6356], ["O", 0.389, 0.1788, 0.6353], ["O", 0.7376, 0.7243, 0.9183], ["Pr", 0.9736, 0.7691, 0.9287], ["O", 0.27, 0.4961, 0.6778], ["Si", 0.0026, 0.7317, 0.7672], ["Pr", 0.0399, 0.2609, 0.6668], ["Pr", 0.3749, 0.4556, 0.818], ["O", 0.4037, 0.4265, 0.6313], ["O", 0.3588, 0.6697, 0.6356], ["Pr", 0.1859, 0.6253, 0.8768], ["O", 0.8548, 0.6746, 0.7499], ["O", 0.9427, 0.7385, 0.6952], ["O", 0.6054, 0.9392, 0.8846], ["O", 0.0372, 0.5294, 0.9591], ["O", 0.515, 0.5531, 0.9583], ["O", 0.8599, 0.1983, 0.7436], ["O", 0.2283, 0.034, 0.7224], ["Pr", 0.3085, 0.402, 0.9173], ["Pr", 0.629, 0.0695, 0.7382], ["O", 0.029, 0.8606, 0.7864], ["Si", 0.987, 0.3243, 0.728], ["Si", 0.8109, 0.6585, 0.7164], ["O", 0.3304, 0.0017, 0.7733], ["O", 0.077, 0.4673, 0.749], ["O", 0.3531, 0.4849, 0.8662], ["O", 0.3835, 0.9005, 0.7266]]}, "definitions": "The barrier for holes is the channel's valence edge less the insulator's, and that for electrons is the insulator's conduction edge less the channel's. By our own rule, the glass's valence edge passes over one filled level for every 20 anions, which in oxides usually puts it 0.2 to 0.7 eV under the highest, and with nitrogen can put it further. Its conduction edge passes over up to as many empty levels that are spread over fewer than ten atoms.", "run_times": ["r²SCAN and HSE06 on the channel's crystal in our DFT code (4 atoms): 11 s on 16 vCPUs (Intel Xeon).", "melt, quench and vibrations of the glass with PET-MAD, 6 runs (99 atoms): 2,233 to 3,428 s each on 4 vCPUs (AMD EPYC).", "r²SCAN relaxation of the glass in our DFT code, 6 runs (99 atoms): 174 to 683 s each on 16 vCPUs (AMD EPYC, Intel Xeon).", "levels of the glass in our DFT code, once with HSE06 and twice with dielectric-dependent PBE0, 6 runs (99 atoms): 172 to 386 s each on 16 vCPUs (AMD EPYC, Intel Xeon).", "melt and quench of the insulator on the channel with PET-MAD, 10 runs (287 atoms): 838 to 1,955 s each on 16 vCPUs (AMD EPYC, Intel Xeon).", "r²SCAN relaxation of the stack in our DFT code, 10 runs (377 atoms): 480 to 1,326 s each on 16 vCPUs (AMD EPYC, Intel Xeon)."]}